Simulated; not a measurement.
{"formula": "Cu2TiIn", "space_group": "Fm-3m", "property": "phonon-limited electrical resistivity", "method": {"name": "Harmonic phonons and their coupling to the electrons by linear response in r²SCAN, without spin–orbit coupling, and then the Boltzmann equation, whose result our own script scales to the converged plasma energy", "program": "dft", "known_error": "In our tests it gave 0.35 to 1.6 times the measured resistivities of 37 compounds, and typically 0.85 times."}, "notes": ["The mesh of phonons stands for a supercell 13 Å wide. The electrons' smearing of 0.4 eV, with which the phonons were calculated, can hide a weak charge-density wave. For the sums over the Fermi surface, the phonons and their coupling were interpolated onto a much denser mesh.", "The wire is a square one along an edge of the cubic cell, whose walls scatter every electron diffusely. Wires in other directions may differ: in our two tests on cubic metals, they gave up to 7% more in NiAl, and about twice as much in ReO₃.", "In our tests on 20 superconductors, λ in r²SCAN was typically 1.5 times the value inferred from experiment."], "caution": "Some of these results are doubtful; see the notes after them.", "structure": {"cell": {"a": 6.198}, "sites": [["Cu", "8c", 0.25, 0.25, 0.25], ["Ti", "4a", 0, 0, 0], ["In", "4b", 0.5, 0.5, 0.5]], "relaxed_in": "r²SCAN", "starting_structure": "a measured one from the Crystallography Open Database"}, "values": {"resistivity_300K_microohm_cm": 18, "resistivity_rise_300K_percent_per_K": 0.36, "resistivity_77K_microohm_cm": 3.1, "resistivity_of_8nm_wire_along_best_of_three_axes_300K_microohm_cm": 29, "current_weighted_mean_free_path_300K_nm": 7.0, "drude_lifetime_300K_fs": 13, "electronic_thermal_conductivity_by_wiedemann_franz_300K_W_per_m_K": 40, "plasma_energy_eV": 4.5, "root_mean_square_fermi_speed_1e6_m_per_s": 0.5, "states_of_both_spins_at_fermi_level_per_eV_per_atom": 0.46, "electron_phonon_coupling_lambda": 0.28, "transport_electron_phonon_coupling": 0.32, "phonon_energy_below_which_half_of_the_transport_coupling_lies_meV": 14, "phonon_energy_below_which_half_of_the_resistivity_at_77K_lies_meV": 11}, "ground_state": {"method": "r²SCAN", "program": "dft", "energy_above_hull_meV_per_atom": 3, "magnetic_order": "none"}, "notes_on_the_results": {"notes": ["In μΩ cm, the resistivity is 1207 times the transport coupling, λ_tr, over the square of the plasma energy in eV, times 0.96 for how fully 300 K excites the phonons, and times 0.98 for the rest: the current favours the states that scatter least, and the bands change within kT of the Fermi level. The rise with temperature and the value at 77 K are by Ziman's formula, which at 77 K lay 10 to 80% above the full Boltzmann equation in our tests.", "The mean free path isn't scaled to the converged plasma energy, and its convergence with the mesh for the Fermi surface wasn't checked. With an eighth of the points on the mesh for the Fermi surface, the resistivity comes out 2% lower, and the wire's differs by 1%. The full mesh's density of states is within 3% of the converged one. The phonons' own mesh wasn't refined. The phonons were calculated directly at none of the wavevectors that would double the primitive cell, so an instability there could be missed."]}, "run_times": {"this_property": ["r²SCAN single point (4 atoms, 6×6×6 k-mesh): 3 s on 4 vCPUs (Intel Xeon 6975P-C).", "r²SCAN relaxation (4 atoms, 9×9×9 k-mesh, 2 steps): 4 s on 4 vCPUs (Intel Xeon 6975P-C).", "r²SCAN relaxation (4 atoms, 15×15×15 k-mesh, 2 steps): 17 s on 16 vCPUs (Intel Xeon).", "r²SCAN DFPT electron–phonon coupling with its ground state, Boltzmann resistivity and Eliashberg equations (4 atoms, 9×9×9 k-mesh, 3×3×3 q-mesh, 22×22×22 fine k- and q-mesh): 8.0 min on 16 vCPUs (AMD EPYC).", "Together these used 2.2 vCPU-hours."]}}